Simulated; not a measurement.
{"formula": "Rb3W2Cl9", "space_group": "P6_3/mmc", "property": "phonon spectrum", "method": {"name": "harmonic phonons by finite displacements in r²SCAN+U+rVV10", "program": "The DFT code for the forces and phonopy 4.13 for the interpolation, with our own scripts for the force constants and sums", "known_error": "In our tests of r²SCAN on magnetic insulators, mostly with a U, the highest optical frequency at Γ, without any longitudinal shift, was typically 1% from the measured one and at worst 35% (17 crystals), and the entropy, which lacks the spins' part, up to 22% too low (4)."}, "notes": ["The force constants are from frozen waves at 6 distinct wavevectors, on a superlattice that is at least 14 Å across.", "Its magnetic state has less symmetry than its space group, as has any distortion that comes with it, which can split modes, and where it makes two kinds of one named point, the softer is listed.", "The LO–TO splitting is from Born charges and ε∞ found by perturbation theory with PBEsol+U, on the crystal as relaxed in PBEsol+U, with a U of 6.2 eV on W, so the longitudinal modes and the highest frequency are less sure than the rest.", "The sums over the modes are given whether or not the crystal survives to each temperature, and leave out anharmonicity, thermal expansion and the spins' part.", "An instability between the calculated wavevectors could be missed, as could a weak one to a uniform strain.", "The Debye temperature is that of a Debye spectrum with the same mean frequency, and can lie far from the usual one, which rests on the sound waves.", "The dispersion's lines are in the reciprocal axes of the conventional cell, and run from Γ up to the wave that doubles the primitive cell. A point with * is interpolated, which is least sure for the lowest branches, and can make a real mode imaginary. At ζ = 0 the longitudinal modes have their shift for that direction. The moments make some equivalent directions unlike. Each line is only one of those, and its indices don't say which.", "The values leave out spin–orbit coupling.", "The remaining notes are on the crystal's structure and ground state.", "The magnetic orders were compared without spin–orbit coupling, which is strong on W, and can change which is lowest.", "r²SCAN+U+rVV10 can choose the wrong magnetic order, or give one to a crystal that really has none."], "caution": "The crystal's structure or ground state is in some doubt; see the notes after the results.", "values": {"has_imaginary_modes": false, "highest_frequency_cm-1": 337, "optical_frequencies_at_gamma_cm-1": [23, 23, 25, 25, 36, 38, 39, 41, 49, 52, 52, 56, 57, 57, 57, 57, 57, 61, 63, 63, 64, 66, 66, 67, 67, 67, 70, 80, 82, 82, 87, 89, 92, 92, 92, 120, 121, 124, 124, 129, 131, 139, 139, 142, 142, 144, 144, 146, 146, 151, 151, 152, 152, 153, 162, 162, 164, 205, 205, 206, 206, 227, 237, 266, 266, 266, 266, 287, 287, 300, 300, 303, 303, 306, 306, 309, 309, 318, 333, 334, 337], "frequencies_at_zone_boundary_cm-1": {"A": [11, 11, 11, 11, 25, 25, 34, 34, 34, 34, 42, 42, 57, 57, 57, 57, 57, 57, 57, 57, 59, 59, 64, 64, 67, 67, 67, 67, 73, 73, 85, 85, 87, 87, 88, 88, 90, 90, 122, 122, 122, 122, 130, 130, 140, 140, 140, 140, 145, 145, 145, 145, 151, 151, 152, 152, 162, 162, 164, 164, 205, 205, 206, 206, 237, 237, 266, 266, 266, 266, 287, 287, 301, 301, 301, 301, 308, 308, 308, 308, 331, 331, 336, 336], "M": [25, 32, 34, 36, 39, 46, 48, 51, 51, 51, 52, 53, 54, 56, 58, 58, 58, 60, 63, 63, 66, 66, 68, 69, 70, 71, 72, 72, 75, 76, 82, 84, 89, 93, 96, 97, 99, 104, 120, 122, 125, 129, 129, 134, 134, 137, 138, 138, 139, 139, 142, 142, 145, 145, 152, 152, 153, 153, 155, 156, 206, 206, 208, 208, 223, 224, 266, 266, 267, 268, 284, 285, 300, 303, 306, 308, 309, 309, 315, 315, 322, 324, 327, 331], "L": [29, 29, 33, 33, 43, 43, 48, 48, 51, 51, 54, 54, 56, 56, 57, 57, 60, 60, 63, 63, 65, 65, 68, 68, 70, 70, 72, 72, 78, 78, 82, 82, 88, 88, 100, 100, 101, 101, 122, 122, 126, 126, 131, 131, 136, 136, 138, 138, 139, 139, 143, 143, 145, 145, 152, 152, 153, 153, 156, 156, 206, 206, 208, 208, 224, 224, 266, 266, 267, 267, 284, 284, 301, 301, 308, 308, 310, 310, 313, 313, 324, 324, 329, 329]}, "dispersion_cm-1": {"(ζ, 0, 0)": {"ζ = 0": [0, 0, 0, 23, 23, 25, 25, 36, 39, 39, 41, 49, 52, 55, 56, 57, 57, 57, 57, 57, 61, 63, 63, 64, 66, 66, 67, 67, 70, 78, 80, 82, 82, 87, 89, 92, 92, 96, 120, 121, 124, 124, 129, 131, 139, 141, 142, 142, 144, 144, 146, 146, 151, 151, 152, 153, 155, 162, 162, 164, 205, 205, 206, 206, 227, 237, 266, 266, 266, 269, 287, 287, 300, 300, 303, 303, 306, 306, 309, 318, 322, 333, 334, 337], "ζ = 1/4*": [14, 21, 29, 32, 36, 39, 40, 41, 45, 47, 49, 50, 55, 55, 56, 57, 58, 60, 60, 61, 61, 62, 64, 64, 68, 69, 69, 71, 71, 78, 84, 86, 88, 88, 89, 91, 93, 100, 120, 121, 124, 126, 132, 133, 136, 138, 140, 141, 142, 142, 142, 144, 149, 149, 151, 153, 154, 158, 158, 159, 205, 206, 206, 207, 225, 230, 266, 266, 267, 269, 285, 285, 300, 303, 303, 306, 309, 309, 309, 316, 323, 329, 329, 334], "ζ = 1/2": [25, 32, 34, 36, 39, 46, 48, 51, 51, 51, 52, 53, 54, 56, 58, 58, 58, 60, 63, 63, 66, 66, 68, 69, 70, 71, 72, 72, 75, 76, 82, 84, 89, 93, 96, 97, 99, 104, 120, 122, 125, 129, 129, 134, 134, 137, 138, 138, 139, 139, 142, 142, 145, 145, 152, 152, 153, 153, 155, 156, 206, 206, 208, 208, 223, 224, 266, 266, 267, 268, 284, 285, 300, 303, 306, 308, 309, 309, 315, 315, 322, 324, 327, 331]}, "(ζ, ζ, 0)": {"ζ = 0": [0, 0, 0, 23, 23, 25, 25, 36, 39, 39, 41, 49, 52, 55, 56, 57, 57, 57, 57, 57, 61, 63, 63, 64, 66, 66, 67, 67, 70, 78, 80, 82, 82, 87, 89, 92, 92, 96, 120, 121, 124, 124, 129, 131, 139, 141, 142, 142, 144, 144, 146, 146, 151, 151, 152, 153, 155, 162, 162, 164, 205, 205, 206, 206, 227, 237, 266, 266, 266, 269, 287, 287, 300, 300, 303, 303, 306, 306, 309, 318, 322, 333, 334, 337], "ζ = 1/3*": [30, 32, 41, 44, 46, 48, 49, 50, 50, 51, 52, 52, 54, 56, 57, 58, 62, 65, 66, 66, 67, 67, 67, 69, 69, 69, 72, 72, 77, 78, 81, 82, 91, 91, 94, 98, 98, 102, 122, 122, 122, 130, 131, 134, 136, 138, 138, 139, 140, 140, 140, 140, 146, 146, 150, 152, 152, 152, 153, 153, 205, 205, 209, 209, 223, 223, 266, 266, 267, 267, 283, 283, 302, 302, 308, 309, 309, 313, 313, 314, 322, 325, 326, 327], "ζ = 1/2": [25, 32, 34, 36, 39, 46, 48, 51, 51, 51, 52, 53, 54, 56, 58, 58, 58, 60, 63, 63, 66, 66, 68, 69, 70, 71, 72, 72, 75, 76, 82, 84, 89, 93, 96, 97, 99, 104, 120, 122, 125, 129, 129, 134, 134, 137, 138, 138, 139, 139, 142, 142, 145, 145, 152, 152, 153, 153, 155, 156, 206, 206, 208, 208, 223, 224, 266, 266, 267, 268, 284, 285, 300, 303, 306, 308, 309, 309, 315, 315, 322, 324, 327, 331]}, "(0, 0, ζ)": {"ζ = 0": [0, 0, 0, 23, 23, 25, 25, 36, 39, 39, 41, 49, 52, 52, 56, 57, 57, 57, 57, 59, 61, 63, 63, 64, 66, 66, 67, 67, 67, 80, 81, 82, 82, 87, 89, 92, 92, 92, 120, 121, 124, 124, 129, 131, 139, 139, 142, 142, 144, 144, 146, 146, 151, 151, 152, 152, 162, 162, 164, 164, 205, 205, 206, 206, 237, 240, 266, 266, 266, 266, 287, 287, 300, 300, 303, 303, 306, 306, 309, 309, 329, 333, 334, 337], "ζ = 1/4*": [5, 5, 13, 17, 17, 29, 29, 36, 37, 37, 38, 47, 53, 53, 57, 57, 57, 57, 58, 59, 61, 61, 62, 64, 67, 67, 67, 67, 68, 78, 81, 84, 84, 88, 88, 91, 91, 91, 121, 121, 123, 124, 130, 131, 139, 139, 141, 141, 144, 144, 145, 145, 151, 151, 151, 152, 162, 162, 164, 164, 205, 205, 206, 206, 237, 239, 266, 266, 266, 266, 287, 287, 300, 300, 302, 302, 307, 307, 308, 309, 330, 333, 335, 336], "ζ = 1/2": [11, 11, 11, 11, 25, 25, 34, 34, 34, 34, 42, 42, 57, 57, 57, 57, 57, 57, 57, 57, 59, 59, 64, 64, 67, 67, 67, 67, 73, 73, 85, 85, 87, 87, 88, 88, 90, 90, 122, 122, 122, 122, 130, 130, 140, 140, 140, 140, 145, 145, 145, 145, 151, 151, 152, 152, 162, 162, 164, 164, 205, 205, 206, 206, 237, 237, 266, 266, 266, 266, 287, 287, 301, 301, 301, 301, 308, 308, 308, 308, 331, 331, 336, 336]}}, "density_of_states": {"bin_width_cm-1": 20, "percent_of_modes": [1, 5, 15, 14, 9, 1, 12, 13, 1, 0, 5, 2, 0, 5, 3, 9, 5]}, "mean_frequency_cm-1": 145, "mean_frequency_by_element_cm-1": {"Rb": 61, "W": 127, "Cl": 176}, "debye_temperature_of_the_mean_frequency_K": 277, "widest_gap_cm-1": 41, "branch_groups": [{"branches": 38, "range_cm-1": [0, 104], "kinetic_energy_percent": {"Rb": 47, "Cl": 36, "W": 17}}, {"branches": 22, "range_cm-1": [120, 164], "kinetic_energy_percent": {"Cl": 87, "W": 12}}, {"branches": 4, "range_cm-1": [205, 209], "kinetic_energy_percent": {"Cl": 93}}, {"branches": 2, "range_cm-1": [223, 240], "kinetic_energy_percent": {"Cl": 80, "W": 20}}, {"branches": 4, "range_cm-1": [265, 269], "kinetic_energy_percent": {"Cl": 90, "W": 10}}, {"branches": 2, "range_cm-1": [283, 287], "kinetic_energy_percent": {"Cl": 95}}, {"branches": 12, "range_cm-1": [300, 337], "kinetic_energy_percent": {"Cl": 86, "W": 14}}], "zero_point_energy_meV_per_atom": 26.9, "vibrational_free_energy_meV_per_atom": {"50 K": 25, "100 K": 19, "200 K": -7, "298 K": -43, "600 K": -199, "1000 K": -465}, "vibrational_entropy_J_per_K_mol_atoms": {"50 K": 7.5, "100 K": 17.3, "200 K": 31.2, "298 K": 40.4, "600 K": 57.4, "1000 K": 70.0}, "isochoric_heat_capacity_J_per_K_mol_atoms": {"50 K": 10.8, "100 K": 17.4, "200 K": 22.2, "298 K": 23.6, "600 K": 24.6, "1000 K": 24.8}, "isochoric_specific_heat_at_298_K_J_per_g_K": 0.35, "mean_on_site_force_constant_N_per_m": {"Rb": 20, "W": 276, "Cl": 82}, "rms_displacement_along_one_axis_at_298_K_Å": {"Rb": 0.178, "W": 0.125, "Cl": 0.161}, "rms_displacement_along_one_axis_at_0_K_Å": {"Rb": 0.059, "W": 0.037, "Cl": 0.063}, "rms_displacement_by_axis_at_298_K_Å": {"Rb": {"c": 0.18, "perpendicular to c": 0.176}, "W": {"c": 0.139, "perpendicular to c": 0.118}, "Cl": {"c": 0.166, "perpendicular to c": 0.159}}}, "structure": {"cell": {"a": 7.056, "c": 17.546}, "sites": [["Rb", "2b", 0, 0, 0.25], ["Rb", "4f", "1/3", "2/3", 0.0697], ["W", "4f", "1/3", "2/3", 0.6651], ["Cl", "6h", 0.4993, 0.9986, 0.25], ["Cl", "12k", 0.1698, 0.3396, 0.5888]], "relaxed_in": "r²SCAN+U+rVV10 (U = 3 eV on W)", "starting_structure": "a calculated one from the Materials Cloud three-dimensional crystals database, as copied in the data set Massive Atomic Diversity"}, "ground_state": {"method": "r²SCAN+U+rVV10", "program": "dft", "energy_above_hull_meV_per_atom": 0, "magnetic_order": "antiferromagnetic"}, "notes_on_the_results": {"notes": ["The optical frequencies at Γ are without the shift of the longitudinal modes, which takes none above the highest.", "The zone's boundary is listed only where a wave doubles the cell. The softest mode there has 36% of its kinetic energy on Cl, 36% on W and 29% on Rb, and moves the atoms mostly perpendicular to c.", "The forces are those of its calculated antiferromagnetic order at 0 K.", "The remaining notes are on the crystal's structure and ground state.", "The crystal's relaxation began in space group P6_3/m with 28 atoms in the primitive cell, and ended within 0.03 Å of the higher symmetry of space group P6_3/mmc.", "The lowest calculated mixture of competing phases rests on the fitted energy of W, with which that metal's compounds are usually off by 0.1 eV for each of its atoms, and seldom by over 0.3. Alloys and other metal-rich compounds of W are left out in r²SCAN+U+rVV10, and one of them might lower the mixture.", "A U works against bonds between atoms of Mo or W, and favours moments in their place. In this crystal, atoms of Mo or W have moments, and their polyhedra share edges or faces. Not all such neighbours really bond. But if these do, their moments, their couplings and the gap may be false, and a form with shorter bonds may be more stable.", "The ground state's band edges weren't searched for again with spin–orbit coupling, so its gap with that may be too wide.", "The gap in r²SCAN+U+rVV10 may be too narrow, but a U on Mo or W can also open a gap in a crystal that is really a metal."]}, "run_times": {"this_property": ["r²SCAN+U+rVV10 single point, 110 runs (spin-polarised): from 27 s (56 atoms, 12 k-points) to 1.9 min (112 atoms, 6 k-points) on 16 vCPUs (AMD EPYC), summing to 2.3 h.", "PBEsol+U single point (56 atoms, 8 k-points, spin-polarised): 19 s on 16 vCPUs (AMD EPYC).", "PBEsol+U relaxation, 2 runs (56 atoms, spin-polarised): 38 s (24 k-points, 2 steps) and 46 s (8 k-points, 7 steps) on 16 vCPUs (AMD EPYC).", "PBEsol+U single point with band energies, 2 runs (56 atoms, 24 k-points, spin-polarised): 97 s (bands at 33 k-points) and 1.8 min (bands at 37 k-points) on 16 vCPUs (AMD EPYC).", "PBEsol+U DFPT permittivity and Born charges with their ground state (56 atoms, 6 k-points, further k-points of its own for the field's response, spin-polarised): 2.5 min on 16 vCPUs (AMD EPYC).", "phonopy, phonon spectrum and thermal properties from given force constants (28 atoms): 5 s on 4 vCPUs (AMD EPYC).", "phonopy, phonon density of states from given force constants (28 atoms): 2 s on 4 vCPUs (AMD EPYC).", "phonopy, phonon dispersion from given force constants (28 atoms): 2 s on 4 vCPUs (AMD EPYC).", "Together these used 38 vCPU-hours."]}}